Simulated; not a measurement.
{"material": "amorphous Ge₁₈Ga₁₄Se₆₈", "nominal_atomic_percent": {"Ga": 14.0, "Ge": 18.0, "Se": 68.0}, "how_its_cells_were_made": "A learned potential (a NEP) cooled 6 melts of about 100 atoms (starting temperature 1200 K) at 0.7 K/ps, under 0.3 GPa, and another, PET-MAD, annealed them. VASP, in r²SCAN+rVV10 without spin, then relaxed each glass's atoms and volume at 0 K. The melts were cooled under a load, which was chosen to bring six trial glasses near their measured densities. So fast a quench leaves more disorder than a real glass has, and the composition may really crystallise or unmix.", "cell": "Number 1 of 6. One cell's values scatter about the glass's.", "atoms_in_the_cell": {"Ga": 14, "Ge": 18, "Se": 68}, "structure": {"method": "A learned potential's quench, last relaxed in r²SCAN+rVV10 by our DFT code.", "cubic_cell_side_angstrom": 14.207, "positions_angstrom": {"Ga": [[8.17, 11.14, 8.29], [9.85, 3.44, 6.37], [9.45, 13.2, 1.03], [10.53, 4.64, 12.05], [11.51, 12.46, 10.07], [2.21, 9.75, 12.18], [10.16, 2.33, 2.12], [9.07, 7.21, 6.11], [8.03, 8.27, 14.02], [3.14, 12.68, 0.84], [8.02, 2.67, 10.04], [2.29, 5.55, 10.7], [10.44, 10.75, 13.02], [11.05, 2.13, 9.16]], "Ge": [[2.12, 0.92, 5.98], [2.07, 7.83, 6.27], [2.2, 9.28, 9.02], [7.94, 0.89, 3.62], [11.29, 8.81, 4.33], [4.9, 2.02, 6.22], [7.07, 5.23, 12.3], [4.62, 2.89, 11.02], [4.75, 5.45, 5.25], [14.1, 6.77, 3.55], [1.74, 2.97, 13.07], [13.58, 0.01, 7.57], [12.96, 6.13, 10.85], [4.97, 10.05, 0.98], [5.87, 6.92, 2.72], [11.32, 11.58, 6.52], [0.55, 1.01, 1.2], [13.34, 3.93, 2.96]], "Se": [[2.13, 5.27, 13.05], [13.29, 5.12, 5.05], [8.89, 4.93, 13.78], [7.72, 2.4, 1.85], [8.96, 1.71, 7.97], [1.33, 8.55, 4.15], [2.63, 5.51, 6.3], [0.23, 2.09, 6.8], [10.09, 2.3, 11.41], [7.93, 13.74, 13.38], [0.79, 5.3, 1.92], [12.25, 12.0, 12.23], [8.32, 7.06, 2.16], [3.2, 7.96, 10.77], [11.75, 13.88, 6.2], [2.58, 1.65, 11.36], [11.33, 4.36, 1.82], [8.91, 5.12, 5.02], [12.76, 0.42, 9.77], [13.16, 8.41, 13.48], [9.03, 11.38, 6.08], [12.68, 5.19, 13.0], [10.07, 8.39, 12.76], [14.0, 1.66, 3.35], [9.08, 12.91, 9.96], [4.37, 0.51, 0.41], [5.68, 7.64, 4.99], [2.79, 2.14, 0.99], [1.71, 11.18, 10.31], [7.28, 10.36, 0.75], [10.44, 11.03, 1.13], [6.74, 0.44, 5.82], [0.79, 12.9, 1.13], [7.42, 7.91, 7.67], [6.09, 1.27, 10.14], [8.01, 12.91, 2.95], [7.6, 5.0, 10.01], [5.89, 11.99, 8.11], [1.47, 13.0, 5.15], [13.41, 8.5, 11.16], [1.03, 12.49, 7.4], [0.38, 8.28, 7.89], [3.39, 2.2, 4.42], [11.23, 0.55, 1.01], [5.67, 12.47, 5.85], [12.14, 10.76, 8.56], [4.96, 4.75, 2.98], [1.07, 9.25, 14.2], [0.3, 4.98, 9.52], [10.04, 1.67, 4.53], [4.09, 4.59, 9.5], [4.21, 7.82, 1.32], [4.02, 11.12, 13.22], [8.8, 8.78, 3.91], [13.76, 2.18, 13.6], [6.3, 7.41, 12.63], [4.06, 11.41, 2.66], [8.23, 11.86, 12.03], [8.63, 9.06, 9.33], [11.82, 3.82, 7.69], [6.1, 3.98, 6.61], [3.68, 9.35, 7.14], [12.3, 10.91, 4.46], [3.65, 0.8, 7.79], [10.72, 6.07, 10.12], [12.26, 7.8, 2.41], [5.59, 3.54, 13.09], [11.35, 7.89, 6.47]]}}, "density": {"method": "The volume that VASP's r²SCAN+rVV10 gave after the learned potential's quench.", "known_error": "It was about 4% under the measured density in 32 chalcogenide glasses and films.", "g_per_cm3": 4.43}, "thermal_conductivity": {"method": "Calculated by the harmonic theory of Allen and Feldman, in r²SCAN+rVV10 without spin, by our plane-wave PAW DFT code. That relaxed the cell's atoms again at its volume, to 0.003 eV/Å, and found its force constants by perturbation theory, at 420 eV and Γ. They were interpolated to 4×4×4 wavevectors. The long-ranged forces of the Born charges are left out in this cell, where the filled and empty levels at that k-point, which may be a defect's, lie within 0.5 eV, and the levels there are smeared by 0.05 eV. A mode's diffusivity sums its couplings to the others by the heat flux, and we gave that sum's delta function a Gaussian's standard deviation of 0.42 meV, which is four spacings of the lower half of the modes. The modes have Bose–Einstein statistics, and the structure is frozen at every temperature. Anharmonicity, the long free paths of sound waves, any electrons' heat and a film's interfaces are left out.", "known_error": "It usually reads low, and it failed its check on changes. For about 35 chalcogenide glasses and films at room temperature, it gave a median of about 0.75 of the measured value, and 0.6 to 1.15 for eight in ten. Most bulk selenides read about 0.7, as did Ge₂Sb₂Te₅, the best-measured film, while one laboratory's films and two Te-rich glasses mostly read high. It followed the changes among bulk Ge–Ga–Se glasses, but among like tellurides it did worse than assuming none. Other temperatures are unchecked, and many such glasses soften or crystallise below 600 K.", "at_300_k_w_per_m_k": 0.171, "along_x_y_and_z_at_300_k_w_per_m_k": [0.187, 0.17, 0.155], "by_temperature_w_per_m_k": {"100 K": 0.152, "150 K": 0.162, "200 K": 0.167, "250 K": 0.169, "300 K": 0.171, "400 K": 0.172, "500 K": 0.173, "600 K": 0.173}}, "run_times": ["r²SCAN+rVV10 relaxation, perturbation theory and Allen–Feldman sums in our DFT code (100 atoms): 3,259 s on 16 vCPUs (AMD EPYC)."]}